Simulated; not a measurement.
{"formula": "BaAgScSe3", "space_group": "P2_1/m", "property": "point defect", "of": {"defect": "interstitial H"}, "method": {"name": "HSE06 supercell at one k-point, with the atoms held where r²SCAN+rVV10 left them after a search in PBEsol, and corrected for its size", "program": "VASP 6.6.1, with our DFT code for the band gap and the permittivities, and pydefect 0.10.1 for the correction", "known_error": "Hydrogen's levels were 0.09 eV from measured ones on average in eight semiconductors."}, "notes": ["Charges from +1 to −1 were calculated, in a supercell of 48 atoms whose images lie 10.5 Å apart. There, at one mean-value k-point, away from Γ, VASP relaxed twelve defect structures with PBEsol, and then, with r²SCAN+rVV10, the best at each charge that the defect held. A relaxation stops, often at its first step in the second functional, once it is predicted to gain under 4 meV more in the first or 8 meV in the second, and that gain is counted. One that runs out of steps may have up to 50 meV left. The size correction (after Kumagai and Oba) uses a static permittivity of 13.0 to 18.9 by axis.", "Only its likeliest places were calculated, so a lower one may have been missed. Only the nearest neighbours are listed, so longer bonds may be left out.", "The remaining notes are on the crystal's structure and ground state.", "r²SCAN+rVV10 puts Cu's and Ag's filled d levels too high, so such a compound's gap is typically 0.6 to 1.1 eV too narrow, and can close."], "caution": "Some of these results are doubtful; see the notes after them.", "values": {"host_band_gap_eV": 1.41, "stable_charges": [1, -1], "transition_levels": [{"charges": "+1/-1", "above_valence_band_eV": 0.95, "below_conduction_band_eV": 0.47}]}, "structure": {"cell": {"a": 8.223, "b": 4.133, "c": 9.457, "beta": 107.6}, "sites": [["Ag", "2e", 0.0871, 0.25, 0.0933], ["Ba", "2e", 0.2249, 0.25, 0.7607], ["Sc", "2e", 0.6813, 0.25, 0.6533], ["Se", "2e", 0.1038, 0.25, 0.3732], ["Se", "2e", 0.544, 0.25, 0.3568], ["Se", "2e", 0.7278, 0.25, 0.9533]], "relaxed_in": "r²SCAN+rVV10", "starting_structure": "a calculated one from the Alexandria database"}, "ground_state": {"method": "r²SCAN+rVV10", "program": "our DFT code", "energy_above_hull_meV_per_atom": 0, "magnetic_order": "none"}, "notes_on_the_results": {"notes": ["VASP then ran HSE06 on three of the defect's structures and on the perfect cell, with the atoms held. Those are the states that were stable in r²SCAN or might become so, and the hybrid hasn't tested any other charge. The valence-band top is the perfect cell's highest level, moved by r²SCAN's step from its k-point to the true top, and the gap of 1.4 eV is HSE06's by our DFT code.", "As the Fermi level rises through the gap, the defect's charge goes from +1 to −1. (+1/−1) lies 0.95 eV above the valence-band top and 0.47 eV below the conduction-band bottom. It takes more than one electron at once (negative U), and there the charge 0 lies 0.40 eV higher.", "Counting from the valence-band top, the study from r²SCAN+rVV10's energies, in the same gap, has (+1/−1) at 0.80 eV.", "At a charge of +1, it has 1 Se at 1.50 Å. At a charge of −1, it has 3 Ag at 1.83 to 2.02 Å and 1 Ba at 2.62 Å.", "Another form of this crystal is 4 meV per atom lower, so this one may be unstable to a distortion that this supercell can't hold."]}, "run_times": {"this_property": ["Our DFT code, r²SCAN single point, 2 runs (12 atoms): 12 s (36 k-points) and 22 s (120 k-points) on 4 vCPUs (AMD EPYC).", "Our DFT code, r²SCAN single point with band energies (12 atoms, 80 k-points, bands at 141 k-points): 20 s on 16 vCPUs (AMD EPYC).", "Our DFT code, r²SCAN single point with band energies (12 atoms, 80 k-points, bands at 21 k-points): 25 s on 4 vCPUs (AMD EPYC).", "Our DFT code, HSE06 single point with band energies (12 atoms, 48 k-points, bands at 1 k-point): 3.1 min on 16 vCPUs (AMD EPYC).", "Our DFT code, r²SCAN single point with band energies (12 atoms, 70 k-points, bands at 4 k-points): 17 s on 4 vCPUs (AMD EPYC).", "Our DFT code, r²SCAN DFPT Γ-point phonons, permittivity and Born charges with their ground state (12 atoms, 80 k-points, further k-points of its own for the field's response): 2.4 min on 16 vCPUs (AMD EPYC).", "pydefect, finite-size charge corrections, 14 runs: 2 s each on 4 vCPUs (AMD EPYC), summing to 28 s.", "Its runs, timed or not, include those on the perfect crystal, and the semilocal search for the defect's structures."]}}